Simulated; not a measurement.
{"formula": "HgZn2Se3", "space_group": "Cc", "property": "point defect", "of": {"defect": "Li on Hg's site"}, "method": {"name": "DD-RSH-CAM supercell at one k-point, with the atoms held where r²SCAN+rVV10 left them after a search in PBEsol, and corrected for its size", "program": "VASP 6.6.1, with our DFT code for the band gap and the permittivities, and pydefect 0.10.1 for the correction", "known_error": "Four deep acceptors' levels were 0.4 to 1.2 eV deeper than measured."}, "notes": ["Charges from +1 to −1 were calculated, in a supercell of 48 atoms whose images lie 10.8 Å apart. There, at one mean-value k-point, away from Γ, VASP relaxed ten defect structures with PBEsol, and then, with r²SCAN+rVV10, the best at each charge that the defect held. A relaxation stops, often at its first step in the second functional, once it is predicted to gain under 4 meV more in the first or 8 meV in the second, and that gain is counted. One that runs out of steps may have up to 50 meV left. The size correction (after Kumagai and Oba) uses a static permittivity of 12.6 to 13.4 by axis.", "This Li has no valence electron left to give once the defect's charge is −1, so at +1 the further holes are on the host's atoms. Only the nearest neighbours are listed, so longer bonds may be left out.", "The remaining notes are on the crystal's structure and ground state.", "Without spin–orbit coupling, a narrow gap in r²SCAN+rVV10 of a compound of Sb, Te, Hg or Tl can be too wide as well as too narrow.", "With spin–orbit coupling a gap in r²SCAN+rVV10 is usually too narrow, so it needn't be nearer the real one than the gap without."], "caution": "Some of these results are doubtful; see the notes after them.", "values": {"host_band_gap_eV": 1.88, "stable_charges": [1, -1], "further_charges_may_be_stable": true, "transition_levels": [{"charges": "+1/-1", "above_valence_band_eV": 0.16, "below_conduction_band_eV": 1.72}]}, "structure": {"cell": {"a": 7.094, "b": 12.335, "c": 7.073, "beta": 109.09}, "sites": [["Hg", "4a", 0, 0.0873, 0], ["Zn", "4a", 0.0025, 0.417, 0.0037], ["Zn", "4a", 0.0034, 0.2545, 0.5056], ["Se", "4a", 0.1055, 0.4184, 0.3698], ["Se", "4a", 0.1379, 0.2629, 0.8726], ["Se", "4a", 0.1405, 0.0947, 0.3961]], "relaxed_in": "r²SCAN+rVV10", "starting_structure": "a calculated one from the Alexandria database"}, "ground_state": {"method": "r²SCAN+rVV10", "program": "our DFT code", "energy_above_hull_meV_per_atom": 15, "magnetic_order": "none"}, "notes_on_the_results": {"notes": ["VASP then ran DD-RSH-CAM on three of the defect's structures and on the perfect cell, with the atoms held. Those are the states that were stable in r²SCAN or might become so, and the hybrid hasn't tested any other charge. The valence-band top is the perfect cell's highest level, moved by r²SCAN's step from its k-point to the true top, and the gap of 1.9 eV is DD-RSH-CAM's by our DFT code. These values leave out spin–orbit coupling, which narrows the ground state's gap by 0.11 eV. DD-RSH-CAM's share of exact exchange falls from 100% at short range to 13% at long range, which is the inverse of the crystal's electronic permittivity, and is half way between at 0.4 Å.", "As the Fermi level rises through the gap, the defect's charge goes from +1 to −1. (+1/−1) lies 0.16 eV above the valence-band top and 1.72 eV below the conduction-band bottom. It takes more than one electron at once (negative U), and there the charge 0 lies 0.12 eV higher by a hydrogen-like estimate.", "Counting from the valence-band top, the study from r²SCAN+rVV10's energies, in HSE06's gap of 1.4 eV, has (0/−1) shallow, about 0.037 eV from the valence-band top by a hydrogen-like model.", "At a charge of −1, it has 4 Se at 2.52 Å, where Hg had 4 Se at 2.65 Å. At a charge of +1, it has 4 Se at 2.40 to 2.56 Å, where Hg had 4 Se at 2.65 Å, and lies 0.5 Å off the site, and one Se atom has moved 1.0 Å off its site, and two Se have formed a bond of 2.45 Å.", "In DD-RSH-CAM some of the charge is in a band at a charge of 0, so that state is left out.", "These further numbers aren't settled. A state at a charge of 0 isn't counted, since some of the charge is in a band. If it is counted, then by DD-RSH-CAM's own states, at +1, 0 and −1, (+1/0) lies 0.02 eV above the valence-band top, and (0/−1) lies 0.29 eV above the valence-band top. The energy of so spread a hole depends on the cell. At its one k-point, the perfect crystal's highest filled level lies 0.09 eV below the valence-band top, and the hole gains up to 0.22 eV by exchange with itself.", "A charge of 0 came out stable in r²SCAN, and here its energy is only an estimate, so the level that skips it may be false."]}, "run_times": {"this_property": ["Our DFT code, r²SCAN DFPT permittivity and Born charges with their ground state (12 atoms, 100 k-points, further k-points of its own for the field's response): 8 s on one H100 GPU.", "Our DFT code, RPA@r²SCAN dielectric matrix at one q-point with its ground state (12 atoms, 3 k-points, 1,220 empty bands, 150 eV screening cutoff): 30 s on 16 vCPUs (AMD EPYC).", "Our DFT code, DD-RSH-CAM single point (12 atoms, 4×4×4 k-mesh): 4.8 min on 16 vCPUs (AMD EPYC).", "Our DFT code, r²SCAN single point, 2 runs (12 atoms): 14 s (36 k-points) and 34 s (135 k-points) on 4 vCPUs (AMD EPYC).", "Our DFT code, r²SCAN single point with band energies (12 atoms, 100 k-points, bands at 150 k-points): 22 s on 16 vCPUs (AMD EPYC).", "Our DFT code, r²SCAN single point with band energies, 2 runs (12 atoms): 22 s (4×4×4 k-mesh, bands at 4 k-points) and 26 s (100 k-points, bands at 5 k-points) on 4 vCPUs (AMD EPYC).", "Our DFT code, HSE06 single point (12 atoms, 4×4×4 k-mesh): 2.6 min on 16 vCPUs (AMD EPYC).", "Our DFT code, r²SCAN DFPT Γ-point phonons, permittivity and Born charges with their ground state (12 atoms, 100 k-points, further k-points of its own for the field's response): 3.1 min on 16 vCPUs (AMD EPYC).", "pydefect, finite-size charge corrections, 11 runs: 2 to 3 s each on 4 vCPUs, summing to 24 s.", "Its runs, timed or not, include those on the perfect crystal, and the semilocal search for the defect's structures."]}}